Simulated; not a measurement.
{"material": "amorphous Zr₀.₈Dy₀.₂O₁.₉ on GaN", "family": "amorphous insulators on GaN and silicon carbide", "design": {"channel": "GaN", "host": "Zr", "guest": "Dy", "share": 0.2, "nitrogen": 0}, "what": "one periodic stack of amorphous Zr₀.₈Dy₀.₂O₁.₉ and GaN(0001), with two interfaces", "formula": "Dy8Ga120Zr32H18N120O85", "method": "Quenched from the melt with the learned potential PET-MAD, and partly relaxed in r²SCAN (our DFT code) with the channel's inner planes held. The barriers use this stack's line-up, HSE06 edges for the channel, and dielectric-dependent PBE0 edges for the vibrating glass. The channel is two mirrored halves, whose backs are capped with hydrogen and face each other across a gap.", "check_against_measurements": {"summary": "Barriers for holes were compared with 18 photoemission values from three groups, mostly of simple oxides on GaN. A change of insulator within one group's values was 0.63 eV off, against 1.03 eV for predicting no change, but among the metal oxides alone it was hardly better than predicting no change. Barriers for electrons failed the same check (1.6 eV off, no better than no change), and oxynitrides, the interface's own dipole and the other properties are unchecked.", "properties": {"barrier for holes": {"bar": "missed, with an error in a change of 0.63 eV, where 0.5 was allowed and predicting no change gives 1.03", "least_change_taken_as_resolved": "0.65 eV"}}, "failed": {"barrier for electrons": "an error in a change of 1.63 eV, against a bar of 0.50 and 1.60 for predicting no change"}}, "known_limit": "Against 12 measured cases on GaN and SiC, ten of this method's conduction edges were within about 0.8 eV, as often high as low. MgO's was about 3 eV too low, and that of an oxide of Al and Ti 1.5 eV too high. So a change in the barrier for electrons between insulators was no better than predicting none. Where our DFT code holds a lanthanide's 4f shell in the core, it uses pslibrary's PAW files with an added f projector. That projector was set by agreement with VASP, so a repeat in VASP isn't wholly independent.", "caveats": ["The learned potential treated Dy as Y. DFT has Dy with its 4f shell in the core, so the edges leave out any 4f levels.", "By our own rule, a cell is partly crystallised if its cations' strongest Bragg peak is over half a perfect crystal's. Glassy ones have 0.15 to 0.4 of it, and some lie between.", "The hybrid's gaps of these glasses can miss those of real films by about 2 eV either way. Silica's is 9.9 eV against a measured 8.9 (Afanas'ev and Stesmans, 2000), and MgO's barriers on GaN are 2.3 eV for holes and 0.1 for electrons, against a measured 1.2 and 2.8 (Supardan and colleagues, 2019)."], "against_photoemission": "This very pair wasn't compared. In the check's ZrO₂ on GaN, the insulator's conduction edge over the channel's valence edge is 0.32 eV below one group's measured value, and the barrier for holes is 0.75 eV above one group's measured value. This design may miss by another amount.", "quench_ps": 13.8, "partly_crystallised": false, "strongest_bragg_peak_of_the_cations": 0.348, "barriers_ev": {"electrons": 1.815, "holes": 0.599}, "r2scan_gap_at_one_k_point_ev": 2.402, "largest_force_left_ev_angstrom": 0.051, "structure_from_learned_potential": {"lattice_angstrom": [[9.567, 5.524, 0.0], [-9.567, 5.524, 0.0], [0.0, 0.0, 47.127]], "sites_fractional": [["Ga", 0.9944, 0.4963, 0.5964], ["Ga", 0.1564, 0.8287, 0.5965], ["Ga", 0.9935, 0.9939, 0.5939], ["Ga", 0.1606, 0.328, 0.5939], ["Ga", 0.3247, 0.6592, 0.5964], ["Ga", 0.3269, 0.1586, 0.5929], ["Ga", 0.4937, 0.4958, 0.5934], ["Ga", 0.6608, 0.8261, 0.5957], ["Ga", 0.4942, 0.9965, 0.5953], ["Ga", 0.6623, 0.3298, 0.5957], ["Ga", 0.8262, 0.6617, 0.5963], ["Ga", 0.8259, 0.1646, 0.5937], ["N", 0.1601, 0.664, 0.5828], ["N", 0.3262, 0.9907, 0.5814], ["N", 0.1609, 0.1609, 0.581], ["N", 0.3268, 0.4949, 0.5812], ["N", 0.4941, 0.8288, 0.5827], ["N", 0.4956, 0.3283, 0.5814], ["N", 0.6623, 0.6617, 0.5813], ["N", 0.8259, 0.9961, 0.5818], ["N", 0.6592, 0.163, 0.5815], ["N", 0.8275, 0.4967, 0.5822], ["N", 0.9913, 0.8266, 0.5816], ["N", 0.9943, 0.3309, 0.5814], ["Ga", 0.1659, 0.6664, 0.5411], ["Ga", 0.3322, 0.9978, 0.5401], ["Ga", 0.1659, 0.1662, 0.5397], ["Ga", 0.3328, 0.4999, 0.54], ["Ga", 0.4993, 0.8325, 0.5409], ["Ga", 0.5, 0.3326, 0.54], ["Ga", 0.667, 0.6662, 0.5401], ["Ga", 0.8319, 0.9992, 0.5402], ["Ga", 0.6653, 0.1663, 0.5401], ["Ga", 0.8328, 0.4999, 0.5407], ["Ga", 0.9991, 0.832, 0.5403], ["Ga", 0.9992, 0.3337, 0.5401], ["N", 0.0, 0.5, 0.5267], ["N", 0.1667, 0.8333, 0.5267], ["N", 0.0, 0.0, 0.5267], ["N", 0.1667, 0.3333, 0.5267], ["N", 0.3333, 0.6667, 0.5267], ["N", 0.3333, 0.1667, 0.5267], ["N", 0.5, 0.5, 0.5267], ["N", 0.6667, 0.8333, 0.5267], ["N", 0.5, 0.0, 0.5267], ["N", 0.6667, 0.3333, 0.5267], ["N", 0.8333, 0.6667, 0.5267], ["N", 0.8333, 0.1667, 0.5267], ["Ga", 0.0, 0.5, 0.4851], ["Ga", 0.1667, 0.8333, 0.4851], ["Ga", 0.0, 0.0, 0.4851], ["Ga", 0.1667, 0.3333, 0.4851], ["Ga", 0.3333, 0.6667, 0.4851], ["Ga", 0.3333, 0.1667, 0.4851], ["Ga", 0.5, 0.5, 0.4851], ["Ga", 0.6667, 0.8333, 0.4851], ["Ga", 0.5, 0.0, 0.4851], ["Ga", 0.6667, 0.3333, 0.4851], ["Ga", 0.8333, 0.6667, 0.4851], ["Ga", 0.8333, 0.1667, 0.4851], ["N", 0.1667, 0.6667, 0.4716], ["N", 0.3333, 1.0, 0.4716], ["N", 0.1667, 0.1667, 0.4716], ["N", 0.3333, 0.5, 0.4716], ["N", 0.5, 0.8333, 0.4716], ["N", 0.5, 0.3333, 0.4716], ["N", 0.6667, 0.6667, 0.4716], ["N", 0.8333, 1.0, 0.4716], ["N", 0.6667, 0.1667, 0.4716], ["N", 0.8333, 0.5, 0.4716], ["N", 0.0, 0.8333, 0.4716], ["N", 1.0, 0.3333, 0.4716], ["Ga", 0.1667, 0.6667, 0.43], ["Ga", 0.3333, 1.0, 0.43], ["Ga", 0.1667, 0.1667, 0.43], ["Ga", 0.3333, 0.5, 0.43], ["Ga", 0.5, 0.8333, 0.43], ["Ga", 0.5, 0.3333, 0.43], ["Ga", 0.6667, 0.6667, 0.43], ["Ga", 0.8333, 1.0, 0.43], ["Ga", 0.6667, 0.1667, 0.43], ["Ga", 0.8333, 0.5, 0.43], ["Ga", 0.0, 0.8333, 0.43], ["Ga", 1.0, 0.3333, 0.43], ["N", 0.0, 0.5, 0.4165], ["N", 0.1667, 0.8333, 0.4165], ["N", 0.0, 0.0, 0.4165], ["N", 0.1667, 0.3333, 0.4165], ["N", 0.3333, 0.6667, 0.4165], ["N", 0.3333, 0.1667, 0.4165], ["N", 0.5, 0.5, 0.4165], ["N", 0.6667, 0.8333, 0.4165], ["N", 0.5, 0.0, 0.4165], ["N", 0.6667, 0.3333, 0.4165], ["N", 0.8333, 0.6667, 0.4165], ["N", 0.8333, 0.1667, 0.4165], ["Ga", 0.0, 0.5, 0.3749], ["Ga", 0.1667, 0.8333, 0.3749], ["Ga", 0.0, 0.0, 0.3749], ["Ga", 0.1667, 0.3333, 0.3749], ["Ga", 0.3333, 0.6667, 0.3749], ["Ga", 0.3333, 0.1667, 0.3749], ["Ga", 0.5, 0.5, 0.3749], ["Ga", 0.6667, 0.8333, 0.3749], ["Ga", 0.5, 0.0, 0.3749], ["Ga", 0.6667, 0.3333, 0.3749], ["Ga", 0.8333, 0.6667, 0.3749], ["Ga", 0.8333, 0.1667, 0.3749], ["N", 0.1667, 0.6667, 0.3613], ["N", 0.3333, 1.0, 0.3613], ["N", 0.1667, 0.1667, 0.3613], ["N", 0.3333, 0.5, 0.3613], ["N", 0.5, 0.8333, 0.3613], ["N", 0.5, 0.3333, 0.3613], ["N", 0.6667, 0.6667, 0.3613], ["N", 0.8333, 1.0, 0.3613], ["N", 0.6667, 0.1667, 0.3613], ["N", 0.8333, 0.5, 0.3613], ["N", 0.0, 0.8333, 0.3613], ["N", 1.0, 0.3333, 0.3613], ["H", 0.3333, 1.0, 0.3397], ["H", 0.1667, 0.1667, 0.3397], ["H", 0.3333, 0.5, 0.3397], ["H", 0.5, 0.8333, 0.3397], ["H", 0.6667, 0.6667, 0.3397], ["H", 0.6667, 0.1667, 0.3397], ["H", 0.8333, 0.5, 0.3397], ["H", 0.0, 0.8333, 0.3397], ["H", 1.0, 0.3333, 0.3397], ["Ga", 0.0008, 0.5025, 0.9988], ["Ga", 0.1678, 0.8352, 0.0002], ["Ga", 0.0016, 0.0014, 0.0012], ["Ga", 0.1691, 0.3356, 0.9985], ["Ga", 0.331, 0.6656, 0.9996], ["Ga", 0.3357, 0.1712, 0.9995], ["Ga", 0.502, 0.5003, 0.9989], ["Ga", 0.6673, 0.8334, 0.0013], ["Ga", 0.5006, 0.0009, 0.0069], ["Ga", 0.6705, 0.339, 0.9987], ["Ga", 0.8341, 0.6708, 0.0011], ["Ga", 0.8375, 0.1688, 0.9992], ["N", 0.1661, 0.6668, 0.0136], ["N", 0.3348, 0.0041, 0.0138], ["N", 0.1689, 0.1701, 0.0135], ["N", 0.3348, 0.5009, 0.0131], ["N", 0.4972, 0.832, 0.0139], ["N", 0.503, 0.3347, 0.0133], ["N", 0.6646, 0.6661, 0.0141], ["N", 0.835, 0.0029, 0.0143], ["N", 0.6694, 0.1693, 0.0125], ["N", 0.8361, 0.5019, 0.0136], ["N", 0.0032, 0.8365, 0.0141], ["N", 0.0026, 0.3368, 0.0127], ["Ga", 0.1665, 0.6661, 0.0549], ["Ga", 0.3317, 0.0008, 0.0558], ["Ga", 0.1668, 0.1677, 0.0549], ["Ga", 0.3334, 0.4993, 0.0545], ["Ga", 0.4993, 0.8312, 0.0559], ["Ga", 0.5006, 0.3339, 0.0546], ["Ga", 0.6659, 0.6657, 0.0552], ["Ga", 0.8341, 0.0008, 0.0553], ["Ga", 0.6692, 0.1691, 0.0553], ["Ga", 0.8342, 0.5003, 0.0548], ["Ga", 0.0003, 0.8335, 0.0553], ["Ga", 0.0011, 0.3346, 0.0544], ["N", 0.0, 0.5, 0.0687], ["N", 0.1667, 0.8333, 0.0687], ["N", 0.0, 0.0, 0.0687], ["N", 0.1667, 0.3333, 0.0687], ["N", 0.3333, 0.6667, 0.0687], ["N", 0.3333, 0.1667, 0.0687], ["N", 0.5, 0.5, 0.0687], ["N", 0.6667, 0.8333, 0.0687], ["N", 0.5, 0.0, 0.0687], ["N", 0.6667, 0.3333, 0.0687], ["N", 0.8333, 0.6667, 0.0687], ["N", 0.8333, 0.1667, 0.0687], ["Ga", 0.0, 0.5, 0.1102], ["Ga", 0.1667, 0.8333, 0.1102], ["Ga", 0.0, 0.0, 0.1102], ["Ga", 0.1667, 0.3333, 0.1102], ["Ga", 0.3333, 0.6667, 0.1102], ["Ga", 0.3333, 0.1667, 0.1102], ["Ga", 0.5, 0.5, 0.1102], ["Ga", 0.6667, 0.8333, 0.1102], ["Ga", 0.5, 0.0, 0.1102], ["Ga", 0.6667, 0.3333, 0.1102], ["Ga", 0.8333, 0.6667, 0.1102], ["Ga", 0.8333, 0.1667, 0.1102], ["N", 0.1667, 0.6667, 0.1238], ["N", 0.3333, 1.0, 0.1238], ["N", 0.1667, 0.1667, 0.1238], ["N", 0.3333, 0.5, 0.1238], ["N", 0.5, 0.8333, 0.1238], ["N", 0.5, 0.3333, 0.1238], ["N", 0.6667, 0.6667, 0.1238], ["N", 0.8333, 1.0, 0.1238], ["N", 0.6667, 0.1667, 0.1238], ["N", 0.8333, 0.5, 0.1238], ["N", 0.0, 0.8333, 0.1238], ["N", 1.0, 0.3333, 0.1238], ["Ga", 0.1667, 0.6667, 0.1653], ["Ga", 0.3333, 1.0, 0.1653], ["Ga", 0.1667, 0.1667, 0.1653], ["Ga", 0.3333, 0.5, 0.1653], ["Ga", 0.5, 0.8333, 0.1653], ["Ga", 0.5, 0.3333, 0.1653], ["Ga", 0.6667, 0.6667, 0.1653], ["Ga", 0.8333, 1.0, 0.1653], ["Ga", 0.6667, 0.1667, 0.1653], ["Ga", 0.8333, 0.5, 0.1653], ["Ga", 0.0, 0.8333, 0.1653], ["Ga", 1.0, 0.3333, 0.1653], ["N", 0.0, 0.5, 0.1789], ["N", 0.1667, 0.8333, 0.1789], ["N", 0.0, 0.0, 0.1789], ["N", 0.1667, 0.3333, 0.1789], ["N", 0.3333, 0.6667, 0.1789], ["N", 0.3333, 0.1667, 0.1789], ["N", 0.5, 0.5, 0.1789], ["N", 0.6667, 0.8333, 0.1789], ["N", 0.5, 0.0, 0.1789], ["N", 0.6667, 0.3333, 0.1789], ["N", 0.8333, 0.6667, 0.1789], ["N", 0.8333, 0.1667, 0.1789], ["Ga", 0.0, 0.5, 0.2204], ["Ga", 0.1667, 0.8333, 0.2204], ["Ga", 0.0, 0.0, 0.2204], ["Ga", 0.1667, 0.3333, 0.2204], ["Ga", 0.3333, 0.6667, 0.2204], ["Ga", 0.3333, 0.1667, 0.2204], ["Ga", 0.5, 0.5, 0.2204], ["Ga", 0.6667, 0.8333, 0.2204], ["Ga", 0.5, 0.0, 0.2204], ["Ga", 0.6667, 0.3333, 0.2204], ["Ga", 0.8333, 0.6667, 0.2204], ["Ga", 0.8333, 0.1667, 0.2204], ["N", 0.1667, 0.6667, 0.234], ["N", 0.3333, 1.0, 0.234], ["N", 0.1667, 0.1667, 0.234], ["N", 0.3333, 0.5, 0.234], ["N", 0.5, 0.8333, 0.234], ["N", 0.5, 0.3333, 0.234], ["N", 0.6667, 0.6667, 0.234], ["N", 0.8333, 1.0, 0.234], ["N", 0.6667, 0.1667, 0.234], ["N", 0.8333, 0.5, 0.234], ["N", 0.0, 0.8333, 0.234], ["N", 1.0, 0.3333, 0.234], ["H", 0.3333, 1.0, 0.2557], ["H", 0.1667, 0.1667, 0.2557], ["H", 0.3333, 0.5, 0.2557], ["H", 0.5, 0.8333, 0.2557], ["H", 0.6667, 0.6667, 0.2557], ["H", 0.6667, 0.1667, 0.2557], ["H", 0.8333, 0.5, 0.2557], ["H", 0.0, 0.8333, 0.2557], ["H", 1.0, 0.3333, 0.2557], ["Zr", 0.8454, 0.5009, 0.6616], ["O", 0.307, 0.2988, 0.6803], ["O", 0.195, 0.8356, 0.9623], ["O", 0.4962, 0.724, 0.8561], ["Zr", 0.7856, 0.9447, 0.7149], ["O", 0.7462, 0.4366, 0.8087], ["O", 0.6995, 0.2922, 0.8544], ["O", 0.8564, 0.1786, 0.9602], ["O", 0.2779, 0.4797, 0.7937], ["O", 0.0044, 0.6795, 0.9131], ["O", 0.68, 0.4897, 0.9099], ["Dy", 0.4845, 0.8135, 0.6597], ["O", 0.8301, 0.8521, 0.9104], ["O", 0.2837, 0.4621, 0.8613], ["Zr", 0.6591, 0.8153, 0.8856], ["O", 0.1744, 0.8842, 0.7943], ["Dy", 0.1482, 0.7207, 0.7109], ["O", 0.4916, 0.4805, 0.6328], ["Zr", 0.9914, 0.3626, 0.7222], ["O", 0.301, 0.8026, 0.901], ["O", 0.3246, 0.8351, 0.6804], ["O", 0.9053, 0.9113, 0.8112], ["O", 0.7812, 0.7772, 0.8584], ["Dy", 0.2961, 0.2867, 0.7796], ["O", 0.1222, 0.3272, 0.7463], ["Zr", 0.1656, 0.1434, 0.9355], ["O", 0.4735, 0.6325, 0.6812], ["O", 0.1385, 0.3064, 0.6326], ["O", 0.3996, 0.1983, 0.8639], ["O", 0.0083, 0.1674, 0.9166], ["Zr", 0.3066, 0.9793, 0.6605], ["O", 0.497, 0.0069, 0.8584], ["Zr", 0.1395, 0.7412, 0.8252], ["O", 0.0528, 0.2801, 0.6877], ["Zr", 0.8943, 0.4458, 0.8404], ["Zr", 0.6916, 0.0849, 0.7614], ["O", 0.0044, 0.0119, 0.9618], ["O", 0.6627, 0.3246, 0.6358], ["O", 0.1459, 0.5314, 0.6984], ["Zr", 0.9756, 0.8567, 0.6661], ["O", 0.972, 0.0279, 0.6855], ["O", 0.4899, 0.1656, 0.6808], ["O", 0.6303, 0.4602, 0.6811], ["Zr", 0.5608, 0.3112, 0.7213], ["O", 0.8408, 0.1433, 0.7265], ["O", 0.0867, 0.5706, 0.8597], ["Zr", 0.3599, 0.0182, 0.7679], ["O", 0.3377, 0.1458, 0.6317], ["O", 0.0244, 0.5403, 0.8025], ["O", 0.3178, 0.6419, 0.6346], ["Zr", 0.0621, 0.3693, 0.7893], ["O", 0.9516, 0.3004, 0.8282], ["Dy", 0.9781, 0.8196, 0.8817], ["O", 0.1721, 0.3369, 0.9585], ["O", 0.197, 0.0805, 0.7598], ["Zr", 0.1763, 0.6977, 0.935], ["O", 0.1767, 0.5131, 0.9135], ["Zr", 0.5411, 0.3106, 0.8299], ["Zr", 0.9752, 0.1561, 0.654], ["Zr", 0.9136, 0.0907, 0.8287], ["O", 0.4964, 0.9748, 0.7859], ["O", 0.6826, 0.9843, 0.9096], ["O", 0.5194, 0.1317, 0.9084], ["O", 0.3166, 0.6504, 0.9604], ["Zr", 0.6677, 0.1601, 0.6635], ["O", 0.0047, 0.5472, 0.74], ["Zr", 0.3441, 0.0004, 0.8828], ["O", 0.6807, 0.0009, 0.6801], ["O", 0.7566, 0.0513, 0.7989], ["O", 0.8483, 0.3079, 0.9038], ["O", 0.5886, 0.5125, 0.8361], ["Zr", 0.3592, 0.5198, 0.9352], ["O", 0.45, 0.2161, 0.7939], ["Zr", 0.0138, 0.9205, 0.7767], ["O", 0.6443, 0.7893, 0.634], ["Zr", 0.2851, 0.639, 0.8743], ["O", 0.6836, 0.3586, 0.96], ["O", 0.0008, 0.5056, 0.9577], ["O", 0.6421, 0.9026, 0.7431], ["O", 0.9397, 0.9497, 0.7402], ["O", 0.8011, 0.33, 0.6876], ["O", 0.5968, 0.7131, 0.8067], ["Dy", 0.1554, 0.1576, 0.716], ["O", 0.7031, 0.4579, 0.744], ["Dy", 0.5557, 0.9008, 0.8232], ["O", 0.3302, 0.173, 0.9604], ["O", 0.8159, 0.1664, 0.6338], ["Dy", 0.2506, 0.4715, 0.6679], ["O", 0.3484, 0.3303, 0.8264], ["O", 0.6723, 0.8583, 0.9638], ["O", 0.7828, 0.782, 0.6876], ["Zr", 0.6763, 0.1378, 0.8847], ["O", 0.2728, 0.8835, 0.7392], ["O", 0.5571, 0.1502, 0.7425], ["Zr", 0.6357, 0.6407, 0.6623], ["O", 0.8324, 0.6753, 0.963], ["O", 0.9787, 0.99, 0.633], ["Dy", 0.5123, 0.3108, 0.9297], ["Zr", 0.8289, 0.5418, 0.9367], ["O", 0.3898, 0.2963, 0.7349], ["O", 0.9254, 0.6598, 0.8413], ["Zr", 0.8593, 0.5081, 0.7703], ["Zr", 0.8224, 0.9854, 0.9395], ["O", 0.8732, 0.3142, 0.7664], ["O", 0.4852, 0.4843, 0.9599], ["O", 0.4749, 0.6621, 0.907], ["O", 0.1403, 0.8548, 0.6354], ["O", 0.1772, 0.8806, 0.8569], ["Zr", 0.9939, 0.3311, 0.9313], ["O", 0.1628, 0.9666, 0.6883], ["O", 0.3176, 0.3255, 0.911], ["O", 0.8182, 0.6585, 0.6369], ["O", 0.7392, 0.0084, 0.8566], ["O", 0.8857, 0.7039, 0.781], ["Zr", 0.7656, 0.6887, 0.8197], ["Zr", 0.4244, 0.5534, 0.826], ["O", 0.9652, 0.677, 0.6835], ["O", 0.184, 0.0286, 0.904], ["O", 0.3105, 0.7265, 0.8303], ["O", 0.4965, 0.0028, 0.6357], ["Zr", 0.2549, 0.2626, 0.8666], ["Zr", 0.4569, 0.3127, 0.6564], ["O", 0.9722, 0.4917, 0.6348], ["O", 0.0669, 0.1175, 0.8569], ["O", 0.067, 0.1885, 0.7962]]}, "structure_after_r2scan": {"lattice_angstrom": [[9.567, 5.524, 0.0], [-9.567, 5.524, 0.0], [0.0, 0.0, 47.127]], "sites_fractional": [["Ga", 0.9987, 0.4993, 0.5962], ["Ga", 0.1612, 0.8322, 0.5967], ["Ga", 0.9975, 0.997, 0.5941], ["Ga", 0.1651, 0.3311, 0.594], ["Ga", 0.3292, 0.6623, 0.5967], ["Ga", 0.3312, 0.1619, 0.5931], ["Ga", 0.498, 0.4987, 0.5936], ["Ga", 0.665, 0.8287, 0.5957], ["Ga", 0.4988, 0.9994, 0.5954], ["Ga", 0.667, 0.3329, 0.5958], ["Ga", 0.8307, 0.6648, 0.5964], ["Ga", 0.8306, 0.1674, 0.5939], ["N", 0.1645, 0.6672, 0.5828], ["N", 0.3306, 0.9941, 0.5815], ["N", 0.165, 0.1637, 0.5811], ["N", 0.3311, 0.4979, 0.5813], ["N", 0.4983, 0.8316, 0.5827], ["N", 0.4998, 0.3312, 0.5814], ["N", 0.6663, 0.6643, 0.5813], ["N", 0.8299, 0.9987, 0.5819], ["N", 0.6638, 0.1659, 0.5816], ["N", 0.8316, 0.4997, 0.5821], ["N", 0.9957, 0.8298, 0.5818], ["N", 0.9985, 0.3334, 0.5814], ["Ga", 0.1665, 0.667, 0.5411], ["Ga", 0.3328, 0.9983, 0.5403], ["Ga", 0.1664, 0.1664, 0.5399], ["Ga", 0.3331, 0.5002, 0.5401], ["Ga", 0.4996, 0.8329, 0.541], ["Ga", 0.5007, 0.3333, 0.5401], ["Ga", 0.6674, 0.6667, 0.5402], ["Ga", 0.8324, 0.9995, 0.5403], ["Ga", 0.6659, 0.1666, 0.5402], ["Ga", 0.8332, 0.5003, 0.5407], ["Ga", 0.9994, 0.8322, 0.5404], ["Ga", 0.9999, 0.334, 0.5402], ["N", 0.0, 0.5, 0.5267], ["N", 0.1667, 0.8333, 0.5267], ["N", 0.0, 0.0, 0.5267], ["N", 0.1667, 0.3333, 0.5267], ["N", 0.3333, 0.6667, 0.5267], ["N", 0.3333, 0.1667, 0.5267], ["N", 0.5, 0.5, 0.5267], ["N", 0.6667, 0.8333, 0.5267], ["N", 0.5, 0.0, 0.5267], ["N", 0.6667, 0.3333, 0.5267], ["N", 0.8333, 0.6667, 0.5267], ["N", 0.8333, 0.1667, 0.5267], ["Ga", 0.0, 0.5, 0.4851], ["Ga", 0.1667, 0.8333, 0.4851], ["Ga", 0.0, 0.0, 0.4851], ["Ga", 0.1667, 0.3333, 0.4851], ["Ga", 0.3333, 0.6667, 0.4851], ["Ga", 0.3333, 0.1667, 0.4851], ["Ga", 0.5, 0.5, 0.4851], ["Ga", 0.6667, 0.8333, 0.4851], ["Ga", 0.5, 0.0, 0.4851], ["Ga", 0.6667, 0.3333, 0.4851], ["Ga", 0.8333, 0.6667, 0.4851], ["Ga", 0.8333, 0.1667, 0.4851], ["N", 0.1667, 0.6667, 0.4716], ["N", 0.3333, 1.0, 0.4716], ["N", 0.1667, 0.1667, 0.4716], ["N", 0.3333, 0.5, 0.4716], ["N", 0.5, 0.8333, 0.4716], ["N", 0.5, 0.3333, 0.4716], ["N", 0.6667, 0.6667, 0.4716], ["N", 0.8333, 1.0, 0.4716], ["N", 0.6667, 0.1667, 0.4716], ["N", 0.8333, 0.5, 0.4716], ["N", 0.0, 0.8333, 0.4716], ["N", 1.0, 0.3333, 0.4716], ["Ga", 0.1667, 0.6667, 0.43], ["Ga", 0.3333, 1.0, 0.43], ["Ga", 0.1667, 0.1667, 0.43], ["Ga", 0.3333, 0.5, 0.43], ["Ga", 0.5, 0.8333, 0.43], ["Ga", 0.5, 0.3333, 0.43], ["Ga", 0.6667, 0.6667, 0.43], ["Ga", 0.8333, 1.0, 0.43], ["Ga", 0.6667, 0.1667, 0.43], ["Ga", 0.8333, 0.5, 0.43], ["Ga", 0.0, 0.8333, 0.43], ["Ga", 1.0, 0.3333, 0.43], ["N", 0.0, 0.5, 0.4165], ["N", 0.1667, 0.8333, 0.4165], ["N", 0.0, 0.0, 0.4165], ["N", 0.1667, 0.3333, 0.4165], ["N", 0.3333, 0.6667, 0.4165], ["N", 0.3333, 0.1667, 0.4165], ["N", 0.5, 0.5, 0.4165], ["N", 0.6667, 0.8333, 0.4165], ["N", 0.5, 0.0, 0.4165], ["N", 0.6667, 0.3333, 0.4165], ["N", 0.8333, 0.6667, 0.4165], ["N", 0.8333, 0.1667, 0.4165], ["Ga", 0.0, 0.5, 0.3749], ["Ga", 0.1667, 0.8333, 0.3749], ["Ga", 0.0, 0.0, 0.3749], ["Ga", 0.1667, 0.3333, 0.3749], ["Ga", 0.3333, 0.6667, 0.3749], ["Ga", 0.3333, 0.1667, 0.3749], ["Ga", 0.5, 0.5, 0.3749], ["Ga", 0.6667, 0.8333, 0.3749], ["Ga", 0.5, 0.0, 0.3749], ["Ga", 0.6667, 0.3333, 0.3749], ["Ga", 0.8333, 0.6667, 0.3749], ["Ga", 0.8333, 0.1667, 0.3749], ["N", 0.1667, 0.6667, 0.3613], ["N", 0.3333, 1.0, 0.3613], ["N", 0.1667, 0.1667, 0.3613], ["N", 0.3333, 0.5, 0.3613], ["N", 0.5, 0.8333, 0.3613], ["N", 0.5, 0.3333, 0.3613], ["N", 0.6667, 0.6667, 0.3613], ["N", 0.8333, 1.0, 0.3613], ["N", 0.6667, 0.1667, 0.3613], ["N", 0.8333, 0.5, 0.3613], ["N", 0.0, 0.8333, 0.3613], ["N", 1.0, 0.3333, 0.3613], ["H", 0.3333, 1.0, 0.3397], ["H", 0.1667, 0.1667, 0.3397], ["H", 0.3333, 0.5, 0.3397], ["H", 0.5, 0.8333, 0.3397], ["H", 0.6667, 0.6667, 0.3397], ["H", 0.6667, 0.1667, 0.3397], ["H", 0.8333, 0.5, 0.3397], ["H", 0.0, 0.8333, 0.3397], ["H", 1.0, 0.3333, 0.3397], ["Ga", 0.0021, 0.5029, 0.9988], ["Ga", 0.169, 0.8355, 0.0001], ["Ga", 0.0029, 0.002, 0.0012], ["Ga", 0.1706, 0.3364, 0.9985], ["Ga", 0.3323, 0.666, 0.9995], ["Ga", 0.3365, 0.1716, 0.9996], ["Ga", 0.5033, 0.501, 0.9987], ["Ga", 0.669, 0.8345, 0.0013], ["Ga", 0.5015, 0.0011, 0.0064], ["Ga", 0.6711, 0.3392, 0.9987], ["Ga", 0.8355, 0.6703, 0.0004], ["Ga", 0.8392, 0.1699, 0.9995], ["N", 0.1674, 0.6672, 0.0136], ["N", 0.3358, 0.0044, 0.0139], ["N", 0.1701, 0.1708, 0.0136], ["N", 0.3364, 0.5017, 0.0132], ["N", 0.4985, 0.8327, 0.0139], ["N", 0.504, 0.3354, 0.0133], ["N", 0.6667, 0.6669, 0.0139], ["N", 0.8366, 0.0038, 0.0144], ["N", 0.6704, 0.1696, 0.0126], ["N", 0.8372, 0.502, 0.0136], ["N", 0.004, 0.8365, 0.014], ["N", 0.0044, 0.3378, 0.0129], ["Ga", 0.1663, 0.666, 0.0547], ["Ga", 0.3319, 0.0007, 0.0556], ["Ga", 0.1671, 0.1679, 0.0548], ["Ga", 0.3337, 0.4996, 0.0544], ["Ga", 0.4993, 0.8313, 0.0557], ["Ga", 0.5007, 0.3341, 0.0545], ["Ga", 0.6663, 0.6657, 0.0549], ["Ga", 0.8342, 0.0009, 0.0552], ["Ga", 0.6691, 0.1692, 0.0552], ["Ga", 0.8344, 0.5004, 0.0547], ["Ga", 0.0002, 0.8335, 0.0551], ["Ga", 0.0016, 0.3348, 0.0544], ["N", 0.0, 0.5, 0.0687], ["N", 0.1667, 0.8333, 0.0687], ["N", 0.0, 0.0, 0.0687], ["N", 0.1667, 0.3333, 0.0687], ["N", 0.3333, 0.6667, 0.0687], ["N", 0.3333, 0.1667, 0.0687], ["N", 0.5, 0.5, 0.0687], ["N", 0.6667, 0.8333, 0.0687], ["N", 0.5, 0.0, 0.0687], ["N", 0.6667, 0.3333, 0.0687], ["N", 0.8333, 0.6667, 0.0687], ["N", 0.8333, 0.1667, 0.0687], ["Ga", 0.0, 0.5, 0.1102], ["Ga", 0.1667, 0.8333, 0.1102], ["Ga", 0.0, 0.0, 0.1102], ["Ga", 0.1667, 0.3333, 0.1102], ["Ga", 0.3333, 0.6667, 0.1102], ["Ga", 0.3333, 0.1667, 0.1102], ["Ga", 0.5, 0.5, 0.1102], ["Ga", 0.6667, 0.8333, 0.1102], ["Ga", 0.5, 0.0, 0.1102], ["Ga", 0.6667, 0.3333, 0.1102], ["Ga", 0.8333, 0.6667, 0.1102], ["Ga", 0.8333, 0.1667, 0.1102], ["N", 0.1667, 0.6667, 0.1238], ["N", 0.3333, 1.0, 0.1238], ["N", 0.1667, 0.1667, 0.1238], ["N", 0.3333, 0.5, 0.1238], ["N", 0.5, 0.8333, 0.1238], ["N", 0.5, 0.3333, 0.1238], ["N", 0.6667, 0.6667, 0.1238], ["N", 0.8333, 1.0, 0.1238], ["N", 0.6667, 0.1667, 0.1238], ["N", 0.8333, 0.5, 0.1238], ["N", 0.0, 0.8333, 0.1238], ["N", 1.0, 0.3333, 0.1238], ["Ga", 0.1667, 0.6667, 0.1653], ["Ga", 0.3333, 1.0, 0.1653], ["Ga", 0.1667, 0.1667, 0.1653], ["Ga", 0.3333, 0.5, 0.1653], ["Ga", 0.5, 0.8333, 0.1653], ["Ga", 0.5, 0.3333, 0.1653], ["Ga", 0.6667, 0.6667, 0.1653], ["Ga", 0.8333, 1.0, 0.1653], ["Ga", 0.6667, 0.1667, 0.1653], ["Ga", 0.8333, 0.5, 0.1653], ["Ga", 0.0, 0.8333, 0.1653], ["Ga", 1.0, 0.3333, 0.1653], ["N", 0.0, 0.5, 0.1789], ["N", 0.1667, 0.8333, 0.1789], ["N", 0.0, 0.0, 0.1789], ["N", 0.1667, 0.3333, 0.1789], ["N", 0.3333, 0.6667, 0.1789], ["N", 0.3333, 0.1667, 0.1789], ["N", 0.5, 0.5, 0.1789], ["N", 0.6667, 0.8333, 0.1789], ["N", 0.5, 0.0, 0.1789], ["N", 0.6667, 0.3333, 0.1789], ["N", 0.8333, 0.6667, 0.1789], ["N", 0.8333, 0.1667, 0.1789], ["Ga", 0.0, 0.5, 0.2204], ["Ga", 0.1667, 0.8333, 0.2204], ["Ga", 0.0, 0.0, 0.2204], ["Ga", 0.1667, 0.3333, 0.2204], ["Ga", 0.3333, 0.6667, 0.2204], ["Ga", 0.3333, 0.1667, 0.2204], ["Ga", 0.5, 0.5, 0.2204], ["Ga", 0.6667, 0.8333, 0.2204], ["Ga", 0.5, 0.0, 0.2204], ["Ga", 0.6667, 0.3333, 0.2204], ["Ga", 0.8333, 0.6667, 0.2204], ["Ga", 0.8333, 0.1667, 0.2204], ["N", 0.1667, 0.6667, 0.234], ["N", 0.3333, 1.0, 0.234], ["N", 0.1667, 0.1667, 0.234], ["N", 0.3333, 0.5, 0.234], ["N", 0.5, 0.8333, 0.234], ["N", 0.5, 0.3333, 0.234], ["N", 0.6667, 0.6667, 0.234], ["N", 0.8333, 1.0, 0.234], ["N", 0.6667, 0.1667, 0.234], ["N", 0.8333, 0.5, 0.234], ["N", 0.0, 0.8333, 0.234], ["N", 1.0, 0.3333, 0.234], ["H", 0.3333, 1.0, 0.2557], ["H", 0.1667, 0.1667, 0.2557], ["H", 0.3333, 0.5, 0.2557], ["H", 0.5, 0.8333, 0.2557], ["H", 0.6667, 0.6667, 0.2557], ["H", 0.6667, 0.1667, 0.2557], ["H", 0.8333, 0.5, 0.2557], ["H", 0.0, 0.8333, 0.2557], ["H", 1.0, 0.3333, 0.2557], ["Zr", 0.8575, 0.5098, 0.6618], ["O", 0.3227, 0.3081, 0.6808], ["O", 0.1975, 0.8361, 0.9624], ["O", 0.5057, 0.731, 0.8561], ["Zr", 0.7978, 0.9538, 0.7151], ["O", 0.756, 0.433, 0.8082], ["O", 0.7102, 0.3, 0.8553], ["O", 0.861, 0.1815, 0.9607], ["O", 0.291, 0.4886, 0.7946], ["O", 0.0079, 0.6791, 0.9131], ["O", 0.6825, 0.486, 0.9096], ["Dy", 0.4948, 0.8208, 0.6603], ["O", 0.8363, 0.8574, 0.911], ["O", 0.2964, 0.472, 0.8614], ["Zr", 0.6677, 0.8219, 0.8858], ["O", 0.1881, 0.8958, 0.7948], ["Dy", 0.1588, 0.7274, 0.7111], ["O", 0.5005, 0.4874, 0.6329], ["Zr", 0.0052, 0.371, 0.7222], ["O", 0.3063, 0.8074, 0.9012], ["O", 0.3355, 0.8443, 0.6808], ["O", 0.9209, 0.9226, 0.8112], ["O", 0.7927, 0.7869, 0.8587], ["Dy", 0.308, 0.2959, 0.7798], ["O", 0.1353, 0.3362, 0.7467], ["Zr", 0.1683, 0.145, 0.9355], ["O", 0.4853, 0.6404, 0.6814], ["O", 0.149, 0.3143, 0.6329], ["O", 0.41, 0.2064, 0.8649], ["O", 0.0108, 0.1694, 0.9169], ["Zr", 0.3175, 0.9875, 0.6608], ["O", 0.5062, 0.0151, 0.8585], ["Zr", 0.1465, 0.7492, 0.8251], ["O", 0.0682, 0.2884, 0.6879], ["Zr", 0.9038, 0.4518, 0.8403], ["Zr", 0.7043, 0.0954, 0.7615], ["O", 0.0076, 0.0148, 0.962], ["O", 0.6721, 0.3314, 0.6357], ["O", 0.1597, 0.54, 0.6984], ["Zr", 0.9876, 0.8661, 0.6662], ["O", 0.9838, 0.0365, 0.6856], ["O", 0.5019, 0.1737, 0.6808], ["O", 0.644, 0.4692, 0.6807], ["Zr", 0.5724, 0.32, 0.7213], ["O", 0.8541, 0.1528, 0.7264], ["O", 0.0954, 0.5777, 0.8597], ["Zr", 0.372, 0.0272, 0.7681], ["O", 0.3477, 0.1542, 0.6319], ["O", 0.0372, 0.5497, 0.8023], ["O", 0.3279, 0.6493, 0.6349], ["Zr", 0.0757, 0.3795, 0.7894], ["O", 0.9635, 0.3093, 0.8283], ["Dy", 0.9855, 0.8228, 0.8826], ["O", 0.1756, 0.3392, 0.9588], ["O", 0.2083, 0.0897, 0.7597], ["Zr", 0.1806, 0.7002, 0.9348], ["O", 0.1827, 0.5174, 0.9136], ["Zr", 0.5529, 0.3173, 0.8301], ["Zr", 0.9863, 0.1645, 0.6543], ["Zr", 0.9249, 0.1005, 0.8289], ["O", 0.5104, 0.987, 0.7861], ["O", 0.6869, 0.9883, 0.9099], ["O", 0.5244, 0.1328, 0.9089], ["O", 0.3201, 0.6525, 0.9604], ["Zr", 0.6785, 0.1674, 0.6634], ["O", 0.0166, 0.5542, 0.7401], ["Zr", 0.3508, 0.0053, 0.8827], ["O", 0.6907, 0.009, 0.6802], ["O", 0.7686, 0.0607, 0.7991], ["O", 0.851, 0.315, 0.9059], ["O", 0.6045, 0.522, 0.835], ["Zr", 0.3657, 0.5248, 0.9348], ["O", 0.4585, 0.222, 0.7944], ["Zr", 0.0267, 0.9277, 0.7764], ["O", 0.6529, 0.7964, 0.6341], ["Zr", 0.2935, 0.6475, 0.8737], ["O", 0.6822, 0.3562, 0.9601], ["O", 0.0046, 0.5062, 0.958], ["O", 0.6559, 0.913, 0.7436], ["O", 0.952, 0.9569, 0.74], ["O", 0.8137, 0.3373, 0.687], ["O", 0.6101, 0.7263, 0.8074], ["Dy", 0.1685, 0.1666, 0.7162], ["O", 0.7167, 0.4672, 0.7435], ["Dy", 0.5665, 0.91, 0.8234], ["O", 0.3316, 0.1747, 0.9607], ["O", 0.8261, 0.1728, 0.6338], ["Dy", 0.264, 0.4787, 0.6681], ["O", 0.3624, 0.3394, 0.8269], ["O", 0.6759, 0.8594, 0.9639], ["O", 0.7936, 0.7913, 0.6874], ["Zr", 0.6831, 0.1439, 0.8851], ["O", 0.2819, 0.8883, 0.74], ["O", 0.5681, 0.1595, 0.7424], ["Zr", 0.6473, 0.6491, 0.6623], ["O", 0.8374, 0.6698, 0.9625], ["O", 0.9877, 0.9982, 0.6332], ["Dy", 0.5131, 0.3096, 0.9294], ["Zr", 0.832, 0.5355, 0.9359], ["O", 0.4028, 0.3057, 0.7355], ["O", 0.9323, 0.6649, 0.8415], ["Zr", 0.8702, 0.5137, 0.7705], ["Zr", 0.8254, 0.9895, 0.9397], ["O", 0.8867, 0.3225, 0.7664], ["O", 0.4878, 0.486, 0.9599], ["O", 0.4846, 0.6686, 0.9074], ["O", 0.1506, 0.8623, 0.6355], ["O", 0.1824, 0.8876, 0.8571], ["Zr", 0.0012, 0.3352, 0.9317], ["O", 0.1748, 0.9764, 0.6884], ["O", 0.3217, 0.3293, 0.9114], ["O", 0.8278, 0.6654, 0.6369], ["O", 0.7497, 0.0176, 0.8569], ["O", 0.8984, 0.7105, 0.7818], ["Zr", 0.7796, 0.7038, 0.8199], ["Zr", 0.4393, 0.5615, 0.8263], ["O", 0.9773, 0.6861, 0.6835], ["O", 0.19, 0.0309, 0.9047], ["O", 0.3197, 0.74, 0.8313], ["O", 0.5051, 0.0082, 0.6357], ["Zr", 0.2666, 0.2726, 0.8667], ["Zr", 0.4699, 0.3206, 0.6563], ["O", 0.982, 0.4999, 0.6346], ["O", 0.0779, 0.13, 0.8573], ["O", 0.0824, 0.2008, 0.797]]}, "definitions": "The barrier for holes is the channel's valence edge less the insulator's, and that for electrons is the insulator's conduction edge less the channel's. By our own rule, the glass's valence edge passes over one filled level for every 20 anions, which in oxides usually puts it 0.2 to 0.7 eV under the highest, and with nitrogen can put it further. Its conduction edge passes over up to as many empty levels that are spread over fewer than ten atoms.", "run_times": ["r²SCAN and HSE06 on the channel's crystal in our DFT code (4 atoms): 11 s on 16 vCPUs (Intel Xeon).", "melt, quench and vibrations of the glass with PET-MAD, 6 runs (87 atoms): 857 to 2,019 s each on 4 vCPUs (AMD EPYC, Intel Xeon).", "r²SCAN relaxation of the glass in our DFT code, 6 runs (87 atoms): 115 to 360 s each on 16 vCPUs (AMD EPYC, Intel Xeon).", "levels of the glass in our DFT code, once with HSE06 and twice with dielectric-dependent PBE0, 6 runs (87 atoms): 137 to 393 s each on 16 vCPUs (AMD EPYC, Intel Xeon).", "melt and quench of the insulator on the channel with PET-MAD, 10 runs (293 atoms): 800 to 1,770 s each on 16 vCPUs (AMD EPYC, Intel Xeon).", "r²SCAN relaxation of the stack in our DFT code, 10 runs (383 atoms): 361 to 1,675 s each on 16 vCPUs (AMD EPYC, Intel Xeon)."]}